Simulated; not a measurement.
{"formula": "Ag3GeO4", "space_group": "P-43n", "property": "orbital make-up of the electronic states", "method": {"name": "r²SCAN, with Löwdin's projections of the states", "program": "our DFT code", "known_error": "In our tests on 61 crystals, our DFT code and VASP agreed within 0.05 eV on a centre and 1 point on a share nine times in ten, but another choice of orbitals often changes a share by 10 to 60% of itself, and typically moves a centre by 0.1 eV, or by 0.3 for an early metal's d and 0.7 for a metal's p."}, "notes": ["Our DFT code projects the states on free atoms' orbitals, made orthogonal by Löwdin's method, and our own script averages over energy, so counts and shares are approximate.", "A shell's centre is the mean energy of the middle 80% of its filled states, over all its element's atoms, and its marks are the means around their 10% and 90% points. Its count includes its share of the bonds, so a formally empty shell has one too.", "What a shell has below the lowest energy that is counted, as in the 2s bands of N, O and F, is left out, so its count can be short.", "Energies are from the Fermi level, and states are counted down to −12 eV, or −17 for Ge 4s. A shell may have gaps between its marks, so its centre is a mean and needn't be a level. Weight in a distant band can pull a mark far out, and the centre too.", "Densities of states are of both spins, and are converged to about 5%, except beside narrow peaks and in dips. Those at the Fermi level are averaged over about 0.1 eV, so beside a steep edge they take in its tail.", "The rest of the states lies in shells that aren't named, such as most elements' outer s, or in no orbital, as between the atoms. Most metals' empty p shells aren't projected on, so their neighbours' counts and shares take in part of that weight.", "The remaining notes are on the crystal's structure and ground state.", "Without a U, r²SCAN can turn an insulating oxide or halide with moments into a metal.", "r²SCAN can give a metal moments that are too large, or that the real one lacks, and can choose the wrong order."], "caution": "The crystal's structure or ground state is in some doubt; see the notes after the results.", "values": {"filled_shells": {"Ag 4d": {"electrons_per_atom": 9.7, "centre_eV": -2.81, "lower_mark_eV": -4.7, "upper_mark_eV": -1.2}, "Ge 4s": {"electrons_per_atom": 0.5, "centre_eV": -8.07, "lower_mark_eV": -8.3, "upper_mark_eV": -5.7}, "Ge 4p": {"electrons_per_atom": 1.0, "centre_eV": -5.22, "lower_mark_eV": -6.2, "upper_mark_eV": -1.7}, "O 2p": {"electrons_per_atom": 5.0, "centre_eV": -3.9, "lower_mark_eV": -6.4, "upper_mark_eV": -1.1}}, "states_at_the_fermi_level_per_eV_per_atom": 0.34, "mean_states_per_eV_per_atom_in_ranges_from_the_fermi_level": {"−1.5 to 0 eV": 0.51, "−0.3 to 0 eV": 0.51, "0 to 0.3 eV": 0.39, "0 to 1.5 eV": 0.095}, "shares_at_the_fermi_level_percent": {"O 2p": 48, "Ag 4d": 48, "Ge 4p": 1, "the rest": 3}, "states_at_the_fermi_level_per_eV_per_atom_of_its_element": {"Ag 4d": 0.44, "Ge 4s": 0.001, "Ge 4p": 0.021, "O 2p": 0.33}}, "structure": {"cell": {"a": 6.029}, "sites": [["Ag", "6c", 0.25, 0.5, 0], ["Ge", "2a", 0, 0, 0], ["O", "8e", 0.1696, 0.1696, 0.1696]], "relaxed_in": "r²SCAN", "starting_structure": "a calculated one, made by putting other elements into a structure from the Materials Project or the Crystallography Open Database and relaxing it with the learned potential PET-OMat"}, "ground_state": {"method": "r²SCAN", "program": "our DFT code", "energy_above_hull_meV_per_atom": 21, "magnetic_order": "ferromagnetic"}, "notes_on_the_results": {"notes": ["Within 1.5 eV of the Fermi level the density of states, per eV and atom and averaged over about 0.1 eV, is highest (0.92) at the lower end of that range. Within 1.5 eV of the Fermi level it is lowest (0.006) at +0.55 eV.", "The remaining notes are on the crystal's structure and ground state.", "The Ag ions lie on a symmetry axis and, by a rough count from the net moment, may have their d level partly filled, and no run started from a Jahn–Teller distortion that alternates from ion to ion. So r²SCAN could have missed a gap that needs such a distortion, or an order of the orbitals or charges."]}, "run_times": {"this_property": ["Our DFT code, r²SCAN single point with density of states (16 atoms, 6×6×6 k-mesh, 11×11×11 k-mesh for the density of states, spin-polarised): 42 s on 16 vCPUs (AMD EPYC)."]}}